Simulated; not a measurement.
{"formula": "Zr3CP", "space_group": "Cmcm", "property": "plasma frequency and Fermi velocity", "method": {"name": "r²SCAN", "program": "The DFT code and BoltzTraP2 26.3.1", "known_error": "In our tests on 28 metals, its plasma frequencies missed the measured ones by 13% in the median and were mostly too high, most of all in the magnets Fe and FeSn, at 1.7 and 2.6 times the measured."}, "notes": ["BoltzTraP2 interpolated the bands from 551 irreducible k-points. The sums over the Fermi surface are at 300 K, without spin–orbit coupling. The plasma frequency is Drude's, unscreened. All electrons are taken to have one mean free path λ, which isn't calculated. Correlations that make electrons heavier are left out."], "values": {"plasma_frequency_eV": 3.17, "rms_fermi_velocity_1e5_m_per_s": 4.13, "resistivity_times_mean_free_path_1e-16_ohm_m2": 20.7, "lowest_plasma_frequency_eV": 2.66, "highest_plasma_frequency_eV": 3.99, "resistivity_times_mean_free_path_along_best_axis_1e-16_ohm_m2": 14.0, "resistivity_times_mean_free_path_along_worst_axis_1e-16_ohm_m2": 27.9}, "structure": {"cell": {"a": 3.48, "b": 11.048, "c": 8.671}, "sites": [["Zr", "4c", 0, 0.0654, 0.25], ["Zr", "8f", 0, 0.3674, 0.058], ["C", "4a", 0, 0, 0], ["P", "4c", 0, 0.7467, 0.25]], "relaxed_in": "r²SCAN", "starting_structure": "a calculated one, made by putting other elements into a structure from the Materials Project or the Crystallography Open Database and relaxing it with the learned potential PET-OMat"}, "ground_state": {"method": "r²SCAN", "program": "dft", "energy_above_hull_meV_per_atom": 0, "magnetic_order": "none"}, "notes_on_the_results": {"notes": ["The plasma frequency is 3.99 eV along a, 2.68 along b and 2.66 along c, with a root mean square of 3.17. On their own k-mesh, these sums have 0.38 states per eV and atom at the Fermi level.", "The resistivity times λ is 14.0 × 10⁻¹⁶ Ω m² along a, 26.7 along b and 27.9 along c, with a harmonic mean of 20.7."]}, "run_times": {"this_property": ["r²SCAN single point with band energies, 5 runs (10 atoms, 288 k-points): from 7 s (bands at 238 k-points) to 17 s (bands at 551 k-points) on 16 vCPUs (AMD EPYC), summing to 54 s.", "BoltzTraP2, band interpolation and Boltzmann transport, 3 runs (10 atoms, 5 bands): from 3 s (88 irreducible k-points) to 4 s (551 irreducible k-points) on 4 vCPUs (Intel Xeon), summing to 10 s.", "Together these used 15 vCPU-minutes."]}}